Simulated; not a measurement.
{"material": "PbZr₀.₂₅Ti₀.₇₅O₃/KNbO₃ on GdScO₃(001)", "family": "junctions of perovskite oxides", "design": {"substrate": "GdScO3", "face": "001", "first": "PbZr0.25Ti0.75O3", "second": "KNbO3"}, "junction": "PbZr₀.₂₅Ti₀.₇₅O₃/KNbO₃ on GdScO₃(001)", "structure": "perovskite", "substrate": "GdScO₃", "face": "(001)", "method": {"program": "dft", "version": "0.2.0 for most permittivities and relaxations of superlattices", "settings": "PAW at 520 eV. Each layer is relaxed in r²SCAN as a strained bulk crystal. Its band edges are those of a dielectric-dependent hybrid, which is PBE0 with its share of exact exchange set once to the inverse of the layer's electronic permittivity in r²SCAN. r²SCAN adds the shifts from a finer k-mesh and from spin–orbit coupling. The potentials at the atoms of an r²SCAN superlattice line up the two layers, whose middles are held while the interfaces relax, and the barriers are the mean of its two interfaces'."}, "check_against_measurements": {"summary": "The barrier for holes was compared with five measured junctions (Schafranek et al., 2011; Treske et al., 2015; Baniecki et al., 2017; Kim et al., 2019; Hoffmann et al., 2026), which are too few for a verdict. Two of the five are photoemission values that their authors think 0.3 and 0.4 eV too small, and two more junctions were left out since laboratories disagree. Its mean error was 0.58 eV in a value, more than the measured values' mean size of 0.34 eV, and 0.43 eV in a change between two junctions, which beats predicting no change (0.73 eV) only through one of the five. Two barriers calculated as 1.1 eV were measured as 0.16 and 0.30 eV, and one calculated as −0.54 eV as 0.15 eV. HSE06, which hadn't been chosen beforehand, did better on the same five, with 0.37 eV in a value and 0.16 eV in a change. The barrier for electrons did worse than predicting no change, with a mean error of 1.2 eV on six junctions, whose values were derived from valence offsets and gaps, or from tunnelling fits that their authors call underestimates (Kim et al., 2017 and 2019; Cho et al., 2021). Alloys and the gaps are unchecked.", "properties": {"barrier for holes": {"bar": "missed, with too few cases, an error in a change of 0.43 eV, against a bar of 0.35 and 0.73 for predicting no change, and an error in a value of 0.58 eV, against a bar of 0.17", "least_change_taken_as_resolved": "0.75 eV"}}, "failed": {"barrier for electrons": "an error in a change of 0.83 eV, against a bar of 0.13 and 0.27 for predicting no change"}}, "warnings": "An alloy is one small ordered cell, the interfaces are undoped, and the atoms don't vibrate. Whether a layer could be grown, or would relax its strain, separate or take another structure, is untested. Each bulk layer keeps a centre of inversion, so a ferroelectric is calculated unpolarised. The superlattice's free planes can polarise. In five junctions with a titanate, barring their moves in the plane changed the r²SCAN line-up by up to 0.05 eV. Relaxed in the DFT code's r²SCAN, eleven alloys' lattice constants lay from 0.1% below to 0.8% above the interpolated ones, so an alloy's strains can be out by that much. Two B cations in equal amounts are in rock-salt order, whose gap may be far from a random alloy's. The layers share an AO plane at one interface and a BO₂ plane at the other, and the barriers are the mean of the two. Those planes leave no charge even where the cations' valences differ, so any electron gas is left out.", "definitions": "The barrier for electrons is the second layer's conduction edge less the first's, and that for holes is the first's valence edge less the second's. Of the four methods, the last is the result, and the only one that the check against measurements speaks of. The substrate only sets the lattice in the plane. Strain is positive under tension, against a lattice that in an alloy is interpolated linearly between calculated ones.", "barriers_from_the_first_layer_into_the_second_eV": {"r²SCAN": {"electrons": -0.383, "holes": 0.545}, "HSE06": {"electrons": -0.614, "holes": 0.838}, "dielectric-dependent hybrid": {"electrons": -0.433, "holes": 0.902}, "that hybrid with spin–orbit coupling": {"electrons": -0.443, "holes": 0.889}}, "calculated_alignment": "staggered (type II)", "layers": [{"material": "PbZr₀.₂₅Ti₀.₇₅O₃", "is_an_ordered_model_of_an_alloy": true, "strains_along_the_cell_vectors_in_the_plane_percent": [-0.6, -0.6], "principal_strains_in_the_plane_percent": [-0.6, -0.6], "strain_along_the_growth_percent": 0.92, "mean_bonds_A": {"Zr–O": 2.082, "Ti–O": 1.977}, "mean_B_O_B_angles_degrees": {"in the plane": 166.8, "across the plane": 172.5}, "electronic_permittivity_r2scan": 7.14, "share_of_exact_exchange": 0.14, "orbitals_of_the_edges_r2scan": {"valence": {"O 2p": 0.749, "Pb 6s": 0.247}, "conduction": {"Ti 3d": 0.998}}, "gap_eV": {"r²SCAN": 1.809, "HSE06": 2.632, "dielectric-dependent hybrid": 2.507, "that hybrid with spin–orbit coupling": 2.486}, "structure_before_relaxing_A": {"symbols": ["O", "O", "O", "O", "O", "O", "O", "O", "O", "O", "O", "O", "Zr", "Ti", "Ti", "Ti", "Pb", "Pb", "Pb", "Pb"], "cell": [[5.601, 0.0, 0.0], [0.0, 5.601, 0.0], [0.0, 0.0, 7.99799]], "positions": [[1.260225, 1.540275, -0.199952], [4.060725, 1.260225, 0.199952], [1.540275, 4.340775, -0.199952], [4.340775, 4.060725, 0.199952], [0.280047, 0.0, 1.999497], [2.520453, 2.8005, 1.999497], [1.260225, 1.540275, 4.198947], [4.060725, 1.260225, 3.799043], [1.540275, 4.340775, 4.198947], [4.340775, 4.060725, 3.799043], [-0.280047, 0.0, 5.998492], [3.080547, 2.8005, 5.998492], [0.0, 0.0, 0.0], [2.8005, 2.8005, 0.0], [0.0, 0.0, 3.998995], [2.8005, 2.8005, 3.998995], [2.8005, 0.0, 1.999497], [0.0, 2.8005, 1.999497], [2.8005, 0.0, 5.998492], [0.0, 2.8005, 5.998492]]}, "structure_after_relaxing_A": {"symbols": ["O", "O", "O", "O", "O", "O", "O", "O", "O", "O", "O", "O", "Zr", "Ti", "Ti", "Ti", "Pb", "Pb", "Pb", "Pb"], "cell": [[5.601, 0.0, 0.0], [0.0, 5.601, 0.0], [-0.006592, -0.024211, 8.042325]], "positions": [[1.19377, 1.672305, 8.022985], [3.907897, 1.204197, 0.109636], [1.686512, 4.372592, 7.932689], [4.400638, 3.904484, 0.01934], [0.098774, -0.08875, 2.082799], [2.696434, 2.878911, 2.029778], [1.449119, 1.339131, 4.033701], [4.243894, 1.437684, 3.909484], [1.350515, 4.139105, 4.132841], [4.14529, 4.237658, 4.008624], [5.495635, 0.064539, 5.959525], [2.897975, 2.697878, 6.012547], [0.0, -0.0, -0.0], [2.8005, 2.8005, -0.0], [-0.003296, -0.012105, 4.021162], [2.797204, 2.788395, 4.021162], [2.790721, -0.037502, 2.083815], [0.028421, 2.80191, 2.070165], [2.803687, 0.013291, 5.95851], [-0.035013, 2.77488, 5.972159]]}}, {"material": "KNbO₃", "is_an_ordered_model_of_an_alloy": false, "strains_along_the_cell_vectors_in_the_plane_percent": [-0.9, -0.9], "principal_strains_in_the_plane_percent": [-0.9, -0.9], "strain_along_the_growth_percent": 0.35, "mean_bonds_A": {"Nb–O": 1.988}, "mean_B_O_B_angles_degrees": {"in the plane": 179.9, "across the plane": 179.9}, "electronic_permittivity_r2scan": 5.69, "share_of_exact_exchange": 0.176, "orbitals_of_the_edges_r2scan": {"valence": {"O 2p": 1.0}, "conduction": {"Nb 4d": 1.0}}, "gap_eV": {"r²SCAN": 1.971, "HSE06": 2.857, "dielectric-dependent hybrid": 2.977, "that hybrid with spin–orbit coupling": 2.932}, "structure_before_relaxing_A": {"symbols": ["O", "O", "O", "O", "O", "O", "O", "O", "O", "O", "O", "O", "Nb", "Nb", "Nb", "Nb", "K", "K", "K", "K"], "cell": [[5.601, 0.0, 0.0], [0.0, 5.601, 0.0], [0.0, 0.0, 8.035584]], "positions": [[1.260225, 1.540275, -0.200918], [4.060725, 1.260225, 0.200918], [1.540275, 4.340775, -0.200918], [4.340775, 4.060725, 0.200918], [0.28001, 0.0, 2.008896], [2.52049, 2.8005, 2.008896], [1.260225, 1.540275, 4.21871], [4.060725, 1.260225, 3.816874], [1.540275, 4.340775, 4.21871], [4.340775, 4.060725, 3.816874], [-0.28001, 0.0, 6.026688], [3.08051, 2.8005, 6.026688], [0.0, 0.0, 0.0], [2.8005, 2.8005, 0.0], [0.0, 0.0, 4.017792], [2.8005, 2.8005, 4.017792], [2.8005, 0.0, 2.008896], [0.0, 2.8005, 2.008896], [2.8005, 0.0, 6.026688], [0.0, 2.8005, 6.026688]]}, "structure_after_relaxing_A": {"symbols": ["O", "O", "O", "O", "O", "O", "O", "O", "O", "O", "O", "O", "Nb", "Nb", "Nb", "Nb", "K", "K", "K", "K"], "cell": [[5.601, 0.0, 0.0], [0.0, 5.601, 0.0], [0.0, 0.0, 8.019698]], "positions": [[1.399585, 1.400906, 8.018855], [4.200085, 1.399594, 0.000842], [1.400915, 4.201406, 8.018855], [4.201415, 4.200094, 0.000842], [0.000996, 0.000121, 2.004924], [2.799504, 2.800621, 2.004924], [1.399585, 1.400906, 4.010691], [4.200085, 1.399594, 4.009006], [1.400915, 4.201406, 4.010691], [4.201415, 4.200094, 4.009006], [5.600004, -0.000121, 6.014773], [2.801496, 2.800379, 6.014773], [0.0, 0.0, 0.0], [2.8005, 2.8005, 0.0], [0.0, 0.0, 4.009849], [2.8005, 2.8005, 4.009849], [2.80046, -1.7e-05, 2.004924], [4e-05, 2.800483, 2.004924], [2.80054, 1.7e-05, 6.014773], [-4e-05, 2.800517, 6.014773]]}}], "superlattice": {"thicknesses_A": {"KNbO₃": 22.1, "PbZr₀.₂₅Ti₀.₇₅O₃": 26.1}, "atoms_held": [1, 3, 6, 8, 11, 14, 17, 20, 23, 26, 29, 31, 34, 36, 39, 42, 45, 48, 51, 53, 56, 59, 63, 66, 70, 73, 76, 79, 82, 85, 89, 92, 95, 98, 102, 105, 108, 111, 115, 118], "structure_before_relaxing_A": {"symbols": ["O", "O", "O", "O", "O", "O", "O", "O", "O", "O", "O", "O", "O", "O", "O", "O", "O", "O", "O", "O", "O", "O", "O", "O", "O", "O", "O", "O", "O", "O", "O", "O", "O", "Nb", "Nb", "Nb", "Nb", "Nb", "Nb", "Nb", "Nb", "Nb", "Nb", "Nb", "K", "K", "K", "K", "K", "K", "K", "K", "K", "K", "K", "O", "O", "O", "O", "O", "O", "O", "O", "O", "O", "O", "O", "O", "O", "O", "O", "O", "O", "O", "O", "O", "O", "O", "O", "O", "O", "O", "O", "O", "O", "O", "O", "O", "O", "O", "O", "O", "O", "O", "Zr", "Zr", "Zr", "Ti", "Ti", "Ti", "Ti", "Ti", "Ti", "Ti", "Ti", "Ti", "Ti", "Pb", "Pb", "Pb", "Pb", "Pb", "Pb", "Pb", "Pb", "Pb", "Pb", "Pb", "Pb", "Pb"], "cell": [[5.601, 0.0, 0.0], [0.0, 5.601, 0.0], [-0.021424, -0.078686, 48.191726]], "positions": [[1.378161, 1.32222, 48.190883], [1.399585, 1.400906, 8.018855], [1.399585, 1.400906, 16.038553], [4.200085, 1.399594, 8.02054], [4.200085, 1.399594, 16.040238], [1.379491, 4.12272, 48.190883], [1.400915, 4.201406, 8.018855], [1.400915, 4.201406, 16.038553], [4.201415, 4.200094, 8.02054], [4.201415, 4.200094, 16.040238], [0.000996, 0.000121, 2.004924], [0.000996, 0.000121, 10.024622], [0.000996, 0.000121, 18.04432], [2.799504, 2.800621, 2.004924], [2.799504, 2.800621, 10.024622], [2.799504, 2.800621, 18.04432], [1.399585, 1.400906, 4.010691], [1.399585, 1.400906, 12.030389], [1.399585, 1.400906, 20.050087], [4.200085, 1.399594, 4.009006], [4.200085, 1.399594, 12.028704], [4.200085, 1.399594, 20.048402], [1.400915, 4.201406, 4.010691], [1.400915, 4.201406, 12.030389], [1.400915, 4.201406, 20.050087], [4.201415, 4.200094, 4.009006], [4.201415, 4.200094, 12.028704], [4.201415, 4.200094, 20.048402], [-0.000996, -0.000121, 6.014773], [-0.000996, -0.000121, 14.034471], [2.801496, 2.800379, 6.014773], [2.801496, 2.800379, 14.034471], [2.801496, 2.800379, 22.054169], [-0.0, -0.0, 0.0], [-0.0, -0.0, 8.019698], [-0.0, -0.0, 16.039396], [2.8005, 2.8005, 8.019698], [2.8005, 2.8005, 16.039396], [-0.0, -0.0, 4.009849], [-0.0, -0.0, 12.029547], [-0.0, -0.0, 20.049245], [2.8005, 2.8005, 4.009849], [2.8005, 2.8005, 12.029547], [2.8005, 2.8005, 20.049245], [2.80046, -1.7e-05, 2.004924], [2.80046, -1.7e-05, 10.024622], [2.80046, -1.7e-05, 18.04432], [4e-05, 2.800483, 2.004924], [4e-05, 2.800483, 10.024622], [4e-05, 2.800483, 18.04432], [2.80054, 1.7e-05, 6.014773], [2.80054, 1.7e-05, 14.034471], [-4e-05, 2.800517, 6.014773], [-4e-05, 2.800517, 14.034471], [-4e-05, 2.800517, 22.054169], [1.198714, 1.690463, 24.045411], [1.192122, 1.666252, 32.087736], [1.18553, 1.642041, 40.130061], [3.906249, 1.198144, 24.174387], [3.899657, 1.173933, 32.216712], [3.893065, 1.149722, 40.259037], [3.907897, 1.204197, 0.109636], [1.691456, 4.39075, 23.955115], [1.684864, 4.366539, 31.99744], [1.678272, 4.342328, 40.039765], [4.39899, 3.898431, 24.084091], [4.392398, 3.87422, 32.126416], [4.385806, 3.850009, 40.168741], [4.400638, 3.904484, 0.01934], [0.097126, 5.506197, 26.14755], [0.090534, 5.481986, 34.189875], [0.083942, 5.457775, 42.2322], [2.694786, 2.872858, 26.094529], [2.688194, 2.848647, 34.136854], [2.681602, 2.824436, 42.179179], [1.447471, 1.333078, 28.098452], [1.440879, 1.308867, 36.140777], [1.434287, 1.284656, 44.183102], [4.242246, 1.431631, 27.974235], [4.235654, 1.40742, 36.01656], [4.229062, 1.383209, 44.058885], [1.348867, 4.133052, 28.197592], [1.342275, 4.108841, 36.239917], [1.335683, 4.08463, 44.282242], [4.143642, 4.231605, 28.073375], [4.13705, 4.207394, 36.1157], [4.130458, 4.183183, 44.158025], [5.500579, 0.082697, 21.981951], [5.493987, 0.058486, 30.024276], [5.487395, 0.034275, 38.066601], [5.480803, 0.010064, 46.108926], [2.896327, 2.691825, 30.077298], [2.889735, 2.667614, 38.119623], [2.883143, 2.643403, 46.161948], [-0.001648, -0.006053, 24.064751], [-0.00824, -0.030264, 32.107076], [-0.014832, -0.054475, 40.149401], [2.798852, 2.794447, 24.064751], [2.79226, 2.770236, 32.107076], [2.785668, 2.746025, 40.149401], [2.8005, 2.8005, 0.0], [-0.004944, -0.018158, 28.085913], [-0.011536, -0.042369, 36.128238], [-0.018128, -0.06658, 44.170563], [2.795556, 2.782342, 28.085913], [2.788964, 2.758131, 36.128238], [2.782372, 2.73392, 44.170563], [2.789073, 5.557445, 26.148566], [2.782481, 5.533234, 34.190891], [2.775889, 5.509023, 42.233216], [0.026773, 2.795857, 26.134916], [0.020181, 2.771646, 34.177241], [0.013589, 2.747435, 42.219566], [2.808631, 0.031449, 21.980936], [2.802039, 0.007238, 30.023261], [2.795447, -0.016973, 38.065586], [2.788855, -0.041184, 46.107911], [5.564339, 2.768827, 30.03691], [5.557747, 2.744616, 38.079235], [5.551155, 2.720405, 46.12156]]}, "structure_after_relaxing_A": {"symbols": ["O", "O", "O", "O", "O", "O", "O", "O", "O", "O", "O", "O", "O", "O", "O", "O", "O", "O", "O", "O", "O", "O", "O", "O", "O", "O", "O", "O", "O", "O", "O", "O", "O", "Nb", "Nb", "Nb", "Nb", "Nb", "Nb", "Nb", "Nb", "Nb", "Nb", "Nb", "K", "K", "K", "K", "K", "K", "K", "K", "K", "K", "K", "O", "O", "O", "O", "O", "O", "O", "O", "O", "O", "O", "O", "O", "O", "O", "O", "O", "O", "O", "O", "O", "O", "O", "O", "O", "O", "O", "O", "O", "O", "O", "O", "O", "O", "O", "O", "O", "O", "O", "Zr", "Zr", "Zr", "Ti", "Ti", "Ti", "Ti", "Ti", "Ti", "Ti", "Ti", "Ti", "Ti", "Pb", "Pb", "Pb", "Pb", "Pb", "Pb", "Pb", "Pb", "Pb", "Pb", "Pb", "Pb", "Pb"], "cell": [[5.601, 0.0, 0.0], [0.0, 5.601, 0.0], [-0.021424, -0.078686, 48.191726]], "positions": [[1.395721, 1.270912, 48.131749], [1.399585, 1.400906, 8.018855], [1.428002, 1.384641, 16.033616], [4.200085, 1.399594, 8.02054], [4.236738, 1.402472, 16.038258], [1.383488, 4.061347, 48.132081], [1.400915, 4.201406, 8.018855], [1.428305, 4.211204, 16.029413], [4.201415, 4.200094, 8.02054], [4.236913, 4.192067, 16.032836], [0.002947, -0.023192, 1.984249], [0.000996, 0.000121, 10.024622], [0.000637, -0.014397, 18.037774], [2.793694, 2.800636, 1.994469], [2.799504, 2.800621, 10.024622], [2.788185, 2.801969, 18.021716], [1.400998, 1.364303, 3.995107], [1.399585, 1.400906, 12.030389], [1.365607, 1.39715, 20.039109], [4.195417, 1.364454, 3.992458], [4.200085, 1.399594, 12.028704], [4.150271, 1.372533, 20.000535], [1.386576, 4.172696, 4.003399], [1.400915, 4.201406, 12.030389], [1.359071, 4.178989, 20.061979], [4.208875, 4.17309, 3.997738], [4.201415, 4.200094, 12.028704], [4.152807, 4.207309, 20.03089], [-0.002556, -0.005379, 6.00616], [-0.000996, -0.000121, 14.034471], [2.800597, 2.792233, 6.014496], [2.801496, 2.800379, 14.034471], [2.827761, 2.727398, 22.029843], [-0.013975, 0.103284, 0.057901], [0.0, 0.0, 8.019698], [-0.083518, -0.002233, 16.003946], [2.8005, 2.8005, 8.019698], [2.7125, 2.799544, 16.066657], [-0.00161, 0.094404, 4.043742], [0.0, 0.0, 12.029547], [0.091874, 0.002754, 19.984611], [2.798139, 2.899775, 3.95825], [2.8005, 2.8005, 12.029547], [2.885032, 2.803832, 20.09759], [2.796499, 0.047415, 1.978299], [2.80046, -1.7e-05, 10.024622], [2.803245, -0.002784, 18.02277], [-0.005878, 2.843549, 1.977804], [4e-05, 2.800483, 10.024622], [-0.009685, 2.796883, 18.028466], [2.799489, 0.019572, 6.016431], [2.80054, 1.7e-05, 14.034471], [-0.000891, 2.82275, 6.016671], [-4e-05, 2.800517, 14.034471], [0.052598, 2.814118, 22.08058], [1.272899, 1.609028, 24.160748], [1.192122, 1.666252, 32.087736], [1.23588, 1.577173, 40.143382], [3.938629, 1.228948, 24.10403], [3.899657, 1.173933, 32.216712], [3.897041, 1.117742, 40.201594], [4.184826, 1.351606, -0.035425], [1.602895, 4.291982, 24.024527], [1.684864, 4.366539, 31.99744], [1.654443, 4.284073, 40.055939], [4.264353, 4.021774, 24.114923], [4.392398, 3.87422, 32.126416], [4.400781, 3.818631, 40.156089], [4.210633, 4.132188, -0.060117], [-0.109445, 5.577482, 26.168724], [0.090534, 5.481986, 34.189875], [-0.009806, 5.399049, 42.258156], [2.707715, 2.837285, 26.119113], [2.688194, 2.848647, 34.136854], [2.810284, 2.659997, 42.197888], [1.321606, 1.409611, 28.079189], [1.440879, 1.308867, 36.140777], [1.391949, 1.24933, 44.204736], [4.121384, 1.394852, 28.04187], [4.235654, 1.40742, 36.01656], [4.159881, 1.223346, 44.172957], [1.326478, 4.182285, 28.151337], [1.342275, 4.108841, 36.239917], [1.374491, 4.057673, 44.229621], [4.115004, 4.216475, 28.126455], [4.13705, 4.207394, 36.1157], [4.217312, 4.018162, 44.206971], [5.452624, 0.020607, 21.987666], [5.454833, 0.075318, 30.028196], [5.487395, 0.034275, 38.066601], [5.574764, -0.177562, 46.174867], [2.758833, 2.694046, 30.089052], [2.889735, 2.667614, 38.119623], [2.818082, 2.609268, 46.174962], [0.076855, -0.00349, 24.065248], [-0.00824, -0.030264, 32.107076], [-0.023325, -0.032067, 40.164509], [2.853931, 2.814341, 24.154188], [2.79226, 2.770236, 32.107076], [2.772874, 2.77642, 40.132532], [2.781107, 2.934821, 0.021865], [0.121245, -0.020775, 28.091199], [-0.011536, -0.042369, 36.128238], [-0.030461, 0.04551, 44.212969], [2.939342, 2.797509, 28.119158], [2.788964, 2.758131, 36.128238], [2.740923, 2.868483, 44.201734], [3.009674, 5.589481, 26.146426], [2.782481, 5.533234, 34.190891], [2.769, 5.793843, 42.232697], [0.238754, 2.748911, 26.142376], [0.020181, 2.771646, 34.177241], [-0.138519, 2.908008, 42.251181], [2.960752, 0.05604, 22.189354], [2.934255, 0.030856, 30.040735], [2.795447, -0.016973, 38.065586], [2.739822, 0.191672, 46.161416], [5.789016, 2.76208, 30.05191], [5.557747, 2.744616, 38.079235], [5.493775, 2.956423, 46.170265]]}}, "run_times": ["r²SCAN relaxation of a strained layer in the DFT code, 4 runs (20 atoms): 15 to 77 s each on 16 vCPUs (AMD EPYC).", "r²SCAN bands and permittivity of a strained layer in the DFT code, 2 runs (20 atoms): 80 to 251 s each on 16 vCPUs (Intel Xeon).", "r²SCAN, HSE06, dielectric-dependent hybrid and spin–orbit levels of a strained layer in the DFT code, 2 runs (20 atoms): 156 to 205 s each on 16 vCPUs (AMD EPYC, Intel Xeon).", "r²SCAN relaxation of the superlattice (120 atoms): 424 s on 16 vCPUs (AMD EPYC)."]}